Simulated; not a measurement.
{"formula": "C4H8Br4STe", "space_group": "P-1", "property": "spin–orbit splittings at the band edges", "method": {"name": "r²SCAN with spin–orbit coupling", "program": "dft", "known_error": "In our tests on 11 semiconductors with no atom heavier than tellurium, r²SCAN's split-off energies were typically 5% under the measured ones (in Carrier and Wei, arXiv:cond-mat/0403409), while its gaps are usually too narrow, and its spin splittings have had only one test against measurement (Sakano et al., arXiv:1205.3005)."}, "notes": ["The bands, and so the gap, were made self-consistent with spin–orbit coupling, with no atom moved.", "The crystal has an inversion, which with time reversal keeps every level twofold, so no band's spins are split.", "Coordinates of k are in the reciprocal axes of the conventional cell.", "The remaining notes are on the crystal's structure and ground state.", "In a crystal of molecules, the gap in r²SCAN+rVV10 was typically 35 to 45% narrower than by G₀W₀ in our tests.", "With spin–orbit coupling a gap in r²SCAN+rVV10 is usually too narrow, so it needn't be nearer the real one than the gap without."], "values": {"r²SCAN_gap_without_the_coupling_eV": 2.24, "r²SCAN_gap_with_the_coupling_eV": 2.05, "valence_top_at": "near k = (0.5, 0.17, −0.46)", "conduction_bottom_at": "near k = (0.52, 0.4, 0.5)", "valence_spin_splitting_meV": 0, "valence_spin_splitting_coefficient_α_eV_Å": 0, "conduction_spin_splitting_meV": 0, "conduction_spin_splitting_coefficient_α_eV_Å": 0}, "structure": {"cell": {"a": 8.493, "b": 8.588, "c": 8.747, "alpha": 71.33, "beta": 86.51, "gamma": 72.56}, "sites": [["C", "2i", 0.0009, 0.1205, 0.1592], ["C", "2i", 0.0129, 0.2485, 0.2419], ["C", "2i", 0.1826, 0.8527, 0.8653], ["C", "2i", 0.2596, 0.8563, 0.7029], ["H", "2i", -0.0107, 0.3786, 0.1571], ["H", "2i", 0.0612, -0.0109, 0.2359], ["H", "2i", 0.0644, 0.1433, 0.0455], ["H", "2i", 0.1299, 0.2138, 0.3076], ["H", "2i", 0.2059, 0.9525, 0.9048], ["H", "2i", 0.2388, 0.7287, 0.9561], ["H", "2i", 0.2379, 0.9872, 0.6205], ["H", "2i", 0.3914, 0.7901, 0.7099], ["Te", "2i", 0.3567, 0.4008, 0.6876], ["S", "2i", 0.1502, 0.7517, 0.6106], ["Br", "2i", 0.085, 0.325, 0.6935], ["Br", "2i", 0.3516, 0.4813, 0.3374], ["Br", "2i", 0.3515, 0.3654, 0.9902], ["Br", "2i", 0.453, 0.9138, 0.2735]], "relaxed_in": "r²SCAN+rVV10", "starting_structure": "a measured one from the Crystallography Open Database"}, "ground_state": {"method": "r²SCAN+rVV10", "program": "dft", "energy_above_hull_meV_per_atom": 19, "magnetic_order": "none"}, "notes_on_the_results": {"notes": ["Without the coupling, neither edge is a threefold level that lies clear of the other bands, so no split-off energy is given."]}, "run_times": {"this_property": ["r²SCAN single point, 2 runs (36 atoms): 7 s (18 k-points) and 9 s (80 k-points) on 16 vCPUs.", "r²SCAN single point with band energies, 3 runs (36 atoms, 18 k-points): from 13 s (bands at 88 k-points) to 25 s (bands at 45 k-points) on 16 vCPUs, summing to 60 s.", "r²SCAN+SOC single point with band energies (36 atoms, 18 k-points, with a search for the band edges over many further k-points): 21 s on 16 vCPUs (AMD EPYC).", "Together these used 26 vCPU-minutes."]}}